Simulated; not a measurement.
{"formula": "Ga2TiF6", "space_group": "C2/m", "property": "electric field gradients and quadrupole couplings", "method": {"name": "r²SCAN+U+rVV10 (U = 1.4 eV on Ti)", "program": "dft", "known_error": "In our tests on 74 crystals, none a known magnet or with a U, 83 quadrupole couplings lay typically 10% from the measured ones, but small ones can be far off, and in four salts with nearly degenerate d orbitals Fe's Mössbauer splittings were mostly 1.6 to 3 times too large."}, "notes": ["The gradients are for atoms at rest. Vzz is the tensor's principal value of largest size. A coupling is the size of eQVzz/h, for the isotope's tabulated quadrupole moment Q (Stone, IAEA, INDC(NDS)-0833, 2021). A site's number counts its element's sites in the structure's order.", "The remaining notes are on the crystal's structure and ground state.", "In our tests on five chlorides and bromides, the gap in r²SCAN with a U was up to 1.5 eV too narrow. We have tested no fluoride, whose gap may be several eV too narrow."], "caution": "Some of these results are doubtful; see the notes after them.", "values": {"sites": {"Ga": {"Vzz_1e21_V_per_m2": -5.16, "asymmetry": 0.4, "Vzz_axis": "at 30° to its shortest bond (to F)", "isotope": "69Ga", "quadrupole_coupling_size_MHz": 21.3, "highest_NQR_line_MHz": 10.9}, "Ti": {"Vzz_1e21_V_per_m2": -2.09, "asymmetry": 0.72, "isotope": "49Ti", "quadrupole_coupling_size_MHz": 12.5, "highest_NQR_line_MHz": 2.53}, "F1": {"Vzz_1e21_V_per_m2": 8.77, "asymmetry": 0.19}, "F2": {"Vzz_1e21_V_per_m2": -4.3, "asymmetry": 0.94}}}, "structure": {"cell": {"a": 8.799, "b": 6.506, "c": 4.739, "beta": 91.48}, "sites": [["Ga", "4i", 0.3177, 0, 0.6333], ["Ti", "2a", 0, 0, 0], ["F", "4i", 0.1434, 0, 0.3034], ["F", "8j", 0.1173, 0.1985, 0.8196]], "relaxed_in": "r²SCAN+U+rVV10 (U = 1.4 eV on Ti)", "starting_structure": "a calculated one from the Alexandria database"}, "ground_state": {"method": "r²SCAN+U+rVV10", "program": "dft", "energy_above_hull_meV_per_atom": 200, "magnetic_order": "none"}, "notes_on_the_results": {"notes": ["By Löwdin's projections, Ga's p orbital along the axis of Vzz holds 0.31 electrons, and the two across it 0.19 each on average. These counts move charge from anions to cations, so they compare only between sites with like neighbours, and to about 0.03 electron. In our tests an imbalance of under 0.2 electron followed the gradient poorly.", "Where the asymmetry is near 1, Vzz's sign and axis say little.", "The remaining notes are on the crystal's structure and ground state.", "Started from a learned potential's guess instead, DFT relaxes the crystal into another form, with space group C2/m and 15.71 Å³ per atom, which is 23 meV per atom lower, and which the energy above the hull doesn't count."]}, "run_times": {"this_property": ["r²SCAN+U+rVV10 single point with electric field gradients (9 atoms, 288 k-points): 30 s on 4 vCPUs (Intel Xeon).", "r²SCAN+U+rVV10 single point (9 atoms, 288 k-points): 33 s on 4 vCPUs (Intel Xeon).", "Together these used 4.2 vCPU-minutes."]}}